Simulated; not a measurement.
{"formula": "NiRuRh2", "space_group": "Pmmm", "property": "relaxed structure and formation energy", "method": {"name": "r²SCAN", "program": "dft", "known_error": "On magnetic metals in our tests, it missed measured formation enthalpies by 0.08 eV per atom and volumes by 2% on average. Its competing phases and elements may have used any of our builds. Put on one zero, their energies agreed within 0.13 meV per atom in nine of ten, but about one magnetic run in fifty ended in another state."}, "notes": ["A learned potential took the relaxation's first steps, and DFT finished it. No distortion of lower symmetry was looked for, except any that an order of spins or orbitals brings, so the crystal may be unstable against one.", "The hull is built from a list of measured and predicted phases of these elements, in the same method. Most of those were relaxed by a learned potential and then loosely by DFT, which in a few left the potential's cell as it was.", "In our tests the cohesive energies of 22 transition metals missed by 0.4 eV per atom on average, and a compound carries its elements' errors in proportion.", "The states at the Fermi level are averaged over about 0.1 eV.", "The formation energy is relative to ferromagnetic fcc Ni, hcp Ru and fcc Rh.", "Our list of phases has no other structure of this formula, so none was compared.", "r²SCAN can give a metal moments that are too large, or that the real one lacks, and can choose the wrong order."], "values": {"formation_energy_eV_per_atom": 0.043, "energy_above_hull_meV_per_atom": 48, "cohesive_energy_eV_per_atom": 5.41, "band_gap_eV": 0.0, "states_at_fermi_level_per_eV_per_atom": 1.05, "unenhanced_sommerfeld_coefficient_mJ_per_K2_per_mol_of_atoms": 2.47, "density_g_per_cm3": 11.73, "volume_Å3_per_atom": 12.94, "magnetic_order": "antiferromagnetic", "kind_of_order_is_decided_in_this_method": true, "net_moment_μB_per_formula_unit": 0.0, "dimensions_of_bonding": 3, "is_polar": false, "nearest_neighbours_Å": {"Rh–Rh": 2.58, "Ni–Rh": 2.62, "Ni–Ru": 2.62}, "neighbours": {"Ni": "8 Rh at 2.62 Å, 2 Ru at 2.62 Å and 2 Ni at 2.66 Å [cuboctahedron]", "Ru": "2 Ni at 2.62 Å, 8 Rh at 2.64 Å and 2 Ru at 2.66 Å [cuboctahedron]", "Rh": "4 Rh (1 at 2.58 and 3 at 2.66 Å), 4 Ni at 2.62 Å and 4 Ru at 2.64 Å [cuboctahedron]"}, "lowest_mixture_of_other_formulas": [{"formula": "RuRh", "space_group": "P-3m1", "share_of_atoms": 0.446, "formation_energy_eV_per_atom": -0.008, "structure_is_from": "Alexandria"}, {"formula": "Ni4Rh", "space_group": "I4/m", "share_of_atoms": 0.312, "formation_energy_eV_per_atom": -0.002, "structure_is_from": "Alexandria"}, {"formula": "RuRh8", "space_group": "I4/mmm", "share_of_atoms": 0.241, "formation_energy_eV_per_atom": -0.002, "structure_is_from": "Alexandria"}], "energy_above_that_mixture_meV_per_atom": 48}, "structure": {"cell": {"a": 2.663, "b": 3.703, "c": 5.248}, "sites": [["Ni", "1a", 0, 0, 0], ["Ru", "1c", 0, 0, 0.5], ["Rh", "2t", 0.5, 0.5, 0.2462]], "relaxed_in": "r²SCAN", "before_relaxation": {"source": "a calculated one from the Alexandria database", "space_group": "Pmmm", "cell": {"a": 2.694, "b": 3.744, "c": 5.312}, "sites": [["Ni", "1a", 0, 0, 0], ["Ru", "1c", 0, 0, 0.5], ["Rh", "2t", 0.5, 0.5, 0.2461]]}}, "run_times": {"relaxation_and_ground_state": ["The learned potential PET-OMat, first guess at the structure, which DFT may not use (4 atoms): 8 s on 4 vCPUs (AMD EPYC).", "r²SCAN single point, 14 runs: from 6 s (4 atoms, 600 k-points, light settings) to 26 s (4 atoms, 720 k-points, spin-polarised, light settings) on 4 vCPUs, summing to 3.6 min.", "r²SCAN single point, 2 runs (spin-polarised): 14 s (16 atoms, 160 k-points, light settings) and 79 s (8 atoms, 2,090 k-points) on 16 vCPUs.", "r²SCAN relaxation, 4 runs (spin-polarised): from 10 s (4 atoms, 700 k-points, 5 steps) to 57 s (8 atoms, 2,090 k-points, 4 steps) on 16 vCPUs (AMD EPYC), summing to 2.1 min.", "r²SCAN single point (8 atoms, 360 k-points, spin-polarised, light settings): 36 s on 4 vCPUs (AMD EPYC).", "r²SCAN single point (16 atoms, 180 k-points, spin-polarised, light settings): 63 s on 16 vCPUs (AMD EPYC).", "r²SCAN single point with band energies (8 atoms, 2,090 k-points, bands at 368 k-points, spin-polarised): 40 s on 16 vCPUs (AMD EPYC).", "Together these used 1.7 vCPU-hours."]}}